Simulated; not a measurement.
{"formula": "YRh3H6", "space_group": "R32", "property": "electric field gradients and quadrupole couplings", "method": {"name": "r²SCAN", "program": "dft", "known_error": "In our tests on 74 crystals, 83 quadrupole couplings of various elements lay typically 10% from the measured ones, and within 25% four times in five, though small ones can be far off."}, "notes": ["The gradients are for atoms at rest. Vzz is the tensor's principal value of largest size. A coupling is the size of eQVzz/h, for the isotope's tabulated quadrupole moment Q (Stone, IAEA, INDC(NDS)-0833, 2021). A site's number counts its element's sites in the structure's order.", "Our tests had no ²H."], "caution": "Some of these results are doubtful; see the notes after them.", "values": {"sites": {"Y": {"Vzz_1e21_V_per_m2": 0.5, "asymmetry": 0.0}, "Rh1": {"Vzz_1e21_V_per_m2": 2.63, "asymmetry": 0.0}, "Rh2": {"Vzz_1e21_V_per_m2": 1.59, "asymmetry": 0.0}, "H1": {"Vzz_1e21_V_per_m2": 0.91, "asymmetry": 0.49, "Vzz_axis": "towards a neighbouring Rh", "isotope": "2H", "quadrupole_coupling_size_MHz": 0.063, "highest_NQR_line_MHz": 0.055}, "H2": {"Vzz_1e21_V_per_m2": 0.4, "asymmetry": 0.86, "Vzz_axis": "at 20° to its shortest bond (to Rh)", "isotope": "2H", "quadrupole_coupling_size_MHz": 0.028, "highest_NQR_line_MHz": 0.027}}}, "structure": {"cell": {"a": 4.925, "c": 12.097}, "sites": [["Y", "3a", 0, 0, 0], ["Rh", "3b", 0, 0, 0.5], ["Rh", "6c", 0, 0, 0.2486], ["H", "9d", 0.5216, 0, 0], ["H", "9e", 0.3738, 0, 0.5]], "relaxed_in": "r²SCAN", "starting_structure": "a calculated one from the Alexandria database"}, "ground_state": {"method": "r²SCAN", "program": "dft", "energy_above_hull_meV_per_atom": 16, "magnetic_order": "none"}, "notes_on_the_results": {"notes": ["At Y, Rh1 and Rh2, a coarser mesh of k-points may change the gradient by up to a quarter, or by 0.04 × 10²¹ V/m² where it is small.", "Where the asymmetry is near 1, Vzz's sign and axis say little."]}, "run_times": {"this_property": ["r²SCAN single point with electric field gradients, 2 runs (10 atoms): 7 s (13×13×13 k-mesh) and 11 s (17×17×17 k-mesh) on 16 vCPUs (AMD EPYC)."]}}